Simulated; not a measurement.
{"material": "amorphous Ge₃₁S₅₀Se₁₉", "nominal_atomic_percent": {"Ge": 31.0, "S": 50.0, "Se": 19.0}, "how_its_cells_were_made": "A learned potential (a NEP) cooled 6 melts of about 100 atoms (starting temperature 1200 K) at 0.7 K/ps, under 0.3 GPa, and another, PET-MAD, annealed them. VASP, in r²SCAN+rVV10 without spin, then relaxed each glass's atoms and volume at 0 K. The melts were cooled under a load, which was chosen to bring six trial glasses near their measured densities. So fast a quench leaves more disorder than a real glass has, and the composition may really crystallise or unmix.", "cell": "Number 2 of 5. One cell's values scatter about the glass's.", "atoms_in_the_cell": {"Ge": 31, "S": 50, "Se": 19}, "structure": {"method": "A learned potential's quench, last relaxed in r²SCAN+rVV10 by our DFT code.", "cubic_cell_side_angstrom": 14.369, "positions_angstrom": {"Ge": [[9.75, 0.2, 12.89], [5.47, 7.42, 12.57], [1.05, 4.71, 7.71], [13.0, 9.13, 10.89], [12.15, 11.28, 2.15], [12.95, 14.08, 7.31], [7.38, 5.89, 8.61], [3.43, 0.38, 0.64], [5.77, 8.95, 9.5], [10.92, 0.12, 2.09], [8.28, 1.6, 3.76], [14.2, 7.0, 9.15], [13.63, 8.22, 2.64], [8.28, 4.7, 5.51], [5.47, 3.98, 9.97], [4.82, 2.04, 2.63], [4.72, 10.78, 12.59], [10.8, 3.77, 13.43], [1.55, 6.79, 3.57], [11.45, 11.12, 12.76], [2.39, 12.34, 10.13], [7.45, 0.92, 9.9], [3.27, 11.12, 7.59], [1.45, 1.27, 8.5], [2.79, 4.44, 4.44], [8.39, 6.19, 14.33], [10.28, 14.22, 8.47], [0.09, 13.84, 1.77], [11.87, 6.22, 0.03], [1.52, 13.46, 5.47], [7.78, 6.68, 3.35]], "S": [[3.2, 6.56, 5.06], [9.19, 5.29, 7.45], [6.51, 5.99, 5.04], [8.72, 9.5, 5.04], [2.05, 4.93, 2.4], [11.34, 12.83, 3.51], [11.5, 5.57, 12.28], [8.15, 8.89, 3.15], [12.07, 9.52, 3.51], [7.04, 13.64, 8.45], [1.44, 8.83, 2.73], [2.21, 3.31, 9.07], [4.99, 5.32, 13.27], [2.61, 11.26, 12.08], [1.46, 14.02, 0.01], [10.78, 10.76, 0.49], [6.71, 6.24, 1.44], [7.36, 10.95, 5.63], [10.1, 7.26, 0.9], [11.01, 0.32, 6.41], [12.04, 4.17, 0.89], [4.39, 2.93, 4.64], [1.81, 6.76, 8.14], [7.93, 2.49, 5.77], [8.61, 4.01, 13.81], [12.73, 0.53, 0.85], [14.28, 11.62, 1.64], [13.35, 5.04, 8.51], [10.45, 1.93, 3.28], [13.74, 6.54, 4.09], [4.23, 12.6, 8.96], [0.95, 3.88, 5.63], [5.43, 1.8, 9.51], [4.55, 8.98, 13.89], [4.4, 14.19, 2.55], [9.38, 1.77, 9.19], [12.94, 8.78, 8.67], [0.02, 7.44, 11.34], [10.14, 12.67, 11.78], [13.82, 1.72, 7.65], [9.55, 5.36, 3.79], [7.46, 4.77, 10.56], [5.51, 12.37, 14.0], [14.04, 12.5, 6.21], [3.58, 2.61, 0.87], [1.37, 10.9, 8.76], [4.47, 7.53, 10.57], [7.71, 8.09, 8.77], [4.69, 14.1, 13.25], [8.36, 12.7, 5.53]], "Se": [[3.79, 4.45, 11.64], [1.34, 0.07, 10.56], [7.82, 7.72, 12.6], [7.54, 0.75, 12.24], [2.84, 0.56, 6.76], [6.46, 10.7, 10.96], [7.03, 2.59, 2.03], [10.75, 9.18, 11.59], [13.69, 7.68, 0.32], [0.89, 0.58, 3.7], [11.41, 1.8, 12.3], [4.7, 9.25, 7.39], [9.05, 14.03, 0.72], [8.82, 12.4, 8.7], [7.59, 13.69, 3.63], [3.01, 11.61, 5.25], [13.73, 11.06, 12.11], [5.27, 5.12, 7.87], [12.25, 13.29, 9.41]]}}, "density": {"method": "The volume that VASP's r²SCAN+rVV10 gave after the learned potential's quench.", "known_error": "It was about 4% under the measured density in 32 chalcogenide glasses and films.", "g_per_cm3": 3.0}, "thermal_conductivity": {"method": "Calculated by the harmonic theory of Allen and Feldman, in r²SCAN+rVV10 without spin, by our plane-wave PAW DFT code. That relaxed the cell's atoms again at its volume, to 0.003 eV/Å, and found its force constants by perturbation theory, at 300 eV and Γ. They were interpolated to 4×4×4 wavevectors, with the long-ranged forces of the Born charges. A mode's diffusivity sums its couplings to the others by the heat flux, and we gave that sum's delta function a Gaussian's standard deviation of 0.57 meV, which is four spacings of the lower half of the modes. The modes have Bose–Einstein statistics, and the structure is frozen at every temperature. Anharmonicity, the long free paths of sound waves, any electrons' heat and a film's interfaces are left out.", "known_error": "It usually reads low, and it failed its check on changes. For about 35 chalcogenide glasses and films at room temperature, it gave a median of about 0.75 of the measured value, and 0.6 to 1.15 for eight in ten. Most bulk selenides read about 0.7, as did Ge₂Sb₂Te₅, the best-measured film, while one laboratory's films and two Te-rich glasses mostly read high. It followed the changes among bulk Ge–Ga–Se glasses, but among like tellurides it did worse than assuming none. Other temperatures are unchecked, and many such glasses soften or crystallise below 600 K.", "at_300_k_w_per_m_k": 0.203, "along_x_y_and_z_at_300_k_w_per_m_k": [0.169, 0.251, 0.188], "by_temperature_w_per_m_k": {"100 K": 0.168, "150 K": 0.185, "200 K": 0.194, "250 K": 0.2, "300 K": 0.203, "400 K": 0.206, "500 K": 0.208, "600 K": 0.209}}, "dielectric_response": {"method": "Perturbation theory in r²SCAN+rVV10 by our DFT code, on one shifted k-point, with the ions' part from the harmonic modes at Γ. One soft mode can dominate that part in a cell.", "known_error": "These weren't checked against measurements, and defect levels in a quenched cell's gap can inflate them. In 99 chalcogenide cells the electronic constant was a median 6% above that of a method in VASP, and the static one 9%.", "electronic_dielectric_constant": 4.69, "static_dielectric_constant": 6.32, "mean_born_charges_e": {"Ge": 2.49, "S": -1.17, "Se": -0.98}}, "notes_on_the_results": {"remarks": ["One melt gave no relaxation. The relaxation stalled."]}, "run_times": ["r²SCAN+rVV10 relaxation, perturbation theory with a field and Allen–Feldman sums in our DFT code (100 atoms): 738 s on 16 vCPUs (AMD EPYC)."]}